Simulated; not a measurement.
{"material": "amorphous As₄₀Te₄₂Se₁₈", "nominal_atomic_percent": {"As": 40.0, "Se": 18.0, "Te": 42.0}, "how_its_cells_were_made": "A learned potential (a NEP) cooled 6 melts of about 100 atoms (starting temperature 1200 K) at 0.7 K/ps, under 0.3 GPa, and another, PET-MAD, annealed them. VASP, in r²SCAN+rVV10 without spin, then relaxed each glass's atoms and volume at 0 K. The melts were cooled under a load, which was chosen to bring six trial glasses near their measured densities. So fast a quench leaves more disorder than a real glass has, and the composition may really crystallise or unmix.", "cell": "Number 3 of 6. One cell's values scatter about the glass's.", "atoms_in_the_cell": {"As": 40, "Se": 18, "Te": 42}, "structure": {"method": "A learned potential's quench, last relaxed in r²SCAN+rVV10 by our DFT code.", "cubic_cell_side_angstrom": 14.787, "positions_angstrom": {"As": [[4.76, 8.17, 6.7], [7.72, 6.64, 3.88], [9.53, 10.11, 14.51], [1.95, 2.96, 13.44], [11.15, 13.61, 1.13], [8.63, 4.22, 12.8], [14.02, 12.23, 9.64], [9.21, 2.09, 11.58], [6.44, 9.14, 12.05], [7.02, 10.07, 14.35], [5.33, 5.12, 1.16], [1.8, 1.94, 0.9], [10.33, 11.92, 8.6], [1.34, 6.91, 5.9], [9.75, 0.86, 0.58], [13.68, 12.82, 7.31], [8.78, 3.29, 2.94], [12.47, 10.9, 5.11], [12.93, 10.08, 10.24], [4.7, 12.41, 12.5], [11.14, 4.22, 8.46], [0.51, 14.5, 11.95], [0.35, 9.5, 11.35], [12.17, 13.85, 3.42], [12.2, 5.61, 6.71], [4.47, 6.5, 8.5], [14.51, 10.63, 6.52], [7.72, 9.6, 7.6], [6.47, 1.35, 8.27], [10.99, 1.54, 13.26], [0.65, 9.36, 0.22], [3.72, 4.67, 6.91], [13.26, 4.76, 11.34], [10.25, 8.75, 5.86], [12.94, 9.54, 0.16], [3.47, 14.13, 3.77], [6.54, 4.15, 10.46], [1.7, 4.11, 2.16], [6.07, 1.52, 5.81], [9.55, 3.34, 5.32]], "Se": [[7.38, 2.94, 14.44], [13.12, 14.11, 10.74], [5.43, 9.99, 8.21], [9.23, 5.59, 2.28], [13.12, 9.22, 8.0], [9.93, 6.4, 6.36], [3.31, 5.99, 4.88], [1.22, 7.82, 9.9], [4.21, 10.09, 12.25], [6.78, 12.41, 13.8], [12.3, 8.56, 4.6], [2.98, 5.55, 0.7], [13.37, 11.76, 3.07], [1.34, 5.33, 7.67], [4.15, 1.44, 1.14], [4.85, 2.84, 9.29], [2.48, 8.93, 6.79], [10.84, 2.34, 2.1]], "Te": [[9.08, 9.98, 9.84], [13.24, 6.72, 2.17], [11.04, 4.1, 13.79], [10.31, 11.94, 12.75], [3.28, 10.16, 3.62], [1.68, 11.62, 10.35], [0.64, 8.43, 2.74], [9.02, 12.5, 2.13], [2.21, 0.59, 10.17], [8.53, 9.11, 3.86], [7.39, 14.79, 2.49], [4.6, 5.13, 11.92], [0.83, 6.01, 11.64], [9.45, 0.7, 5.48], [9.77, 7.79, 13.26], [14.23, 0.72, 3.27], [14.37, 4.66, 0.69], [7.03, 1.06, 12.63], [5.02, 3.18, 2.97], [9.51, 14.22, 9.72], [5.69, 7.41, 2.43], [13.22, 2.94, 9.44], [13.08, 11.63, 13.3], [8.63, 11.87, 6.6], [14.34, 2.02, 12.85], [3.7, 11.54, 1.27], [1.09, 11.94, 0.46], [6.38, 4.12, 5.69], [6.48, 13.04, 10.6], [13.97, 1.69, 5.84], [5.22, 13.87, 8.27], [5.98, 6.91, 13.46], [5.87, 13.17, 4.24], [11.53, 6.31, 10.04], [12.15, 3.87, 4.71], [2.42, 12.25, 5.36], [3.43, 1.33, 5.59], [12.57, 7.77, 12.99], [7.04, 6.18, 8.85], [3.31, 0.83, 12.71], [0.95, 14.44, 7.2], [11.1, 0.54, 7.72]]}}, "density": {"method": "The volume that VASP's r²SCAN+rVV10 gave after the learned potential's quench.", "known_error": "It was about 4% under the measured density in 32 chalcogenide glasses and films.", "g_per_cm3": 5.02}, "thermal_conductivity": {"method": "Calculated by the harmonic theory of Allen and Feldman, in r²SCAN+rVV10 without spin, by our plane-wave PAW DFT code. That relaxed the cell's atoms again at its volume, to 0.003 eV/Å, and found its force constants by perturbation theory, at 300 eV and Γ. They were interpolated to 4×4×4 wavevectors, with the long-ranged forces of the Born charges. A mode's diffusivity sums its couplings to the others by the heat flux, and we gave that sum's delta function a Gaussian's standard deviation of 0.31 meV, which is four spacings of the lower half of the modes. The modes have Bose–Einstein statistics, and the structure is frozen at every temperature. Anharmonicity, the long free paths of sound waves, any electrons' heat and a film's interfaces are left out.", "known_error": "It usually reads low, and it failed its check on changes. For about 35 chalcogenide glasses and films at room temperature, it gave a median of about 0.75 of the measured value, and 0.6 to 1.15 for eight in ten. Most bulk selenides read about 0.7, as did Ge₂Sb₂Te₅, the best-measured film, while one laboratory's films and two Te-rich glasses mostly read high. It followed the changes among bulk Ge–Ga–Se glasses, but among like tellurides it did worse than assuming none. Other temperatures are unchecked, and many such glasses soften or crystallise below 600 K.", "at_300_k_w_per_m_k": 0.131, "along_x_y_and_z_at_300_k_w_per_m_k": [0.124, 0.142, 0.128], "by_temperature_w_per_m_k": {"100 K": 0.124, "150 K": 0.128, "200 K": 0.13, "250 K": 0.131, "300 K": 0.131, "400 K": 0.132, "500 K": 0.132, "600 K": 0.132}}, "dielectric_response": {"method": "Perturbation theory in r²SCAN+rVV10 by our DFT code, on one shifted k-point, with the ions' part from the harmonic modes at Γ. One soft mode can dominate that part in a cell.", "known_error": "These weren't checked against measurements, and defect levels in a quenched cell's gap can inflate them. In 99 chalcogenide cells the electronic constant was a median 6% above that of a method in VASP, and the static one 9%. In this cell, the program warned that the k-points may be too few for this response.", "electronic_dielectric_constant": 12.8, "static_dielectric_constant": 19.2, "mean_born_charges_e": {"As": 1.09, "Se": -1.39, "Te": -0.44}}, "run_times": ["r²SCAN+rVV10 relaxation, perturbation theory with a field and Allen–Feldman sums in our DFT code (100 atoms): 3,502 s on 16 vCPUs (AMD EPYC)."]}